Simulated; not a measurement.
{"formula": "K2PbUBr8", "space_group": "P2/m", "property": "effective masses", "method": {"name": "r²SCAN+U without spin–orbit coupling or phonons, as the bare bands' conductivity masses, averaged over each edge's carriers at 300 K", "program": "The DFT code and BoltzTraP2 26.3.1", "known_error": "We have no test on magnets or on bands as narrow as its electrons', whose masses depend strongly on the functional and the U, and whose real carriers often hop as small polarons."}, "notes": ["A carrier's mass is the harmonic mean over directions.", "The distance to the next band is the least at one k-point, among the states within 0.1 eV of the edge.", "A density-of-states mass is that of one band with both spins which would hold as many carriers.", "The moments are held in their order, which a real crystal may have lost at 300 K. Another order, even of nearly the same energy, can halve or double a heavy mass.", "Values are capped at 50 mₑ. A heavier mass is only rough, and the interpolation's noise can make it far too light.", "These masses can depend strongly on the U, and with the same U two codes differed by a quarter in one of our tests. Real carriers in such a crystal may hop as small polarons, which are left out.", "In reality an actinide's 5f bands are much changed by spin–orbit coupling and by correlation, which are left out, so the figures for any edge that is made of them are only a rough guide.", "Coordinates of k are in the reciprocal axes of the conventional cell.", "The remaining notes are on the crystal's structure and ground state.", "The ground state's moments on uranium are the spins alone, without the orbital moments that spin–orbit coupling brings. The real moments on uranium, and their order, may be quite different, or they may vanish.", "In our tests on UO₂, CeO₂ and CeF₃, the gap in r²SCAN+U was about 1 to 3 eV too narrow (against the measured gaps in Chen and Kaltsoyannis, J. Phys. Chem. C 126, 11426, 2022; Lukens et al., Chemical Science, 2023; and Itoh et al., Journal of Luminescence, 2009).", "r²SCAN+U can choose the wrong magnetic order, or give one to a crystal that really has none."], "caution": "Some of these results are doubtful; see the notes after them.", "structure": {"cell": {"a": 6.834, "b": 9.098, "c": 7.667, "beta": 91.7}, "sites": [["K", "2i", 0, 0.2481, 0], ["Pb", "1g", 0.5, 0, 0.5], ["U", "1h", 0.5, 0.5, 0.5], ["Br", "2m", 0.2535, 0, 0.1839], ["Br", "2n", 0.2754, 0.5, 0.1901], ["Br", "4o", 0.2666, 0.2751, 0.6324]], "relaxed_in": "r²SCAN+U (U = 1 eV on uranium)", "starting_structure": "a calculated one from the Alexandria database"}, "values": {"electron_mass_mₑ": "over 50", "electron_masses_by_direction_mₑ": {"along a": 36, "normal to the ab plane": "over 50", "along b": "over 50"}, "electron_density_of_states_mass_mₑ": 13, "effective_density_of_conduction_states_at_300_K_per_cm3": 1.1e+21, "conduction_bottom_at": "Γ", "distance_to_the_next_conduction_band_of_its_spin_eV": 0.41, "distance_to_the_conduction_bottom_of_the_other_spin_eV": 1.11, "hole_mass_mₑ": 1.4, "hole_masses_by_direction_mₑ": {"along [101]": 0.63, "along b": 1.7, "at 6° from [10−1]": 24}, "hole_density_of_states_mass_mₑ": 1.5, "effective_density_of_valence_states_at_300_K_per_cm3": 4.8e+19, "valence_top_at": "zone-boundary point k = (0.5, 0.5, 0)", "distance_to_the_next_valence_band_of_its_spin_eV": 0.22, "distance_to_the_valence_top_of_the_other_spin_eV": 0.06}, "ground_state": {"method": "r²SCAN+U", "program": "dft", "energy_above_hull_meV_per_atom": 64, "magnetic_order": "ferromagnetic", "kind_of_order_is_decided_in_this_method": false}, "notes_on_the_results": {"notes": ["Electrons, whose edge lies at Γ: 36.5 mₑ along a, 3300 normal to the ab plane and 4500 along b, with a harmonic mean of 110. Their density-of-states mass, that of one band with both spins which would hold as many carriers as all their valleys do, is 12.7 mₑ. At the edge's own wavevector, the next band of its spin lies 0.45 eV higher. Among the states within 0.1 eV of the edge, that vertical distance falls to about 0.41 eV. The other spin's edge lies about 1.11 eV higher.", "HSE06 puts the conduction bottom at zone-boundary point k = (0, 0, 0.5), so the electrons' masses may differ from these.", "The gap of these bands, 1.24 eV, is well under HSE06's, 2.55, so their edges may be other states than the real ones, or have other shapes.", "The remaining notes are on the crystal's structure and ground state.", "The magnetic order is undecided, since the lowest states are too close to rank with confidence."]}, "run_times": {"this_property": ["r²SCAN+U single point with band energies, 5 runs (12 atoms, 96 k-points, spin-polarised): from 39 s (bands at 40 k-points) to 2.1 min (bands at 320 k-points) on 16 vCPUs (Intel Xeon), summing to 7.7 min.", "BoltzTraP2, band interpolation and Boltzmann transport (12 atoms, 8 bands, 518 irreducible k-points): 7 s on 4 vCPUs (Intel Xeon).", "Together these used 2.0 vCPU-hours."]}}